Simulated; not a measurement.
{"formula": "BaLaAlO4", "space_group": "P2_1/m", "property": "refractive index and optical absorption", "method": {"name": "r²SCAN by independent particles, moved to HSE06's gap, without excitons, local fields, phonons or spin–orbit coupling", "program": "dft", "known_error": "In our tests on 54 crystals with direct gaps over 1.2 eV, it missed the refractive index measured below the gap by 3% on average, while Abbe numbers were about a quarter too high, and absorption near the edge was often only half the measured."}, "notes": ["r²SCAN misplaces the f levels of La, so the transitions from or to them are unreliable.", "The remaining notes are on the crystal's structure and ground state.", "The gap in r²SCAN is typically 20 to 30% too narrow, by our tests."], "structure": {"cell": {"a": 5.806, "b": 5.826, "c": 7.247, "beta": 108.35}, "sites": [["Ba", "2e", 0.2023, 0.25, 0.4266], ["La", "2e", 0.291, 0.25, 0.9592], ["Al", "2e", 0.7421, 0.25, 0.8152], ["O", "2e", 0.9339, 0.25, 0.6695], ["O", "2e", 0.9304, 0.25, 0.0592], ["O", "4f", 0.4603, 0.5168, 0.2199]], "relaxed_in": "r²SCAN", "starting_structure": "a calculated one from the Alexandria database"}, "values": {"refractive_index_at_long_wavelengths": 1.84, "electronic_permittivity": 3.37, "refractive_index_at_589_nm": 1.86, "refractive_index_at_589_nm_by_polarisation": {"along b": 1.84, "at 44° from a": 1.87, "at 26° from c": 1.89}, "birefringence_at_long_wavelengths": 0.051, "birefringence_at_589_nm": 0.052, "abbe_number": 43, "onset_of_direct_absorption_at_1_per_μm_eV": 5.56, "onset_above_band_gap_eV": 0.11, "onset_of_direct_absorption_at_10_per_μm_eV": 6.34, "direct_absorption_at_589_nm_per_μm": 0, "efficiency_of_an_ideal_solar_cell_0.5_μm_thick_by_direct_absorption_percent": 0.0}, "ground_state": {"method": "r²SCAN", "program": "dft", "energy_above_hull_meV_per_atom": 96, "magnetic_order": "none"}, "notes_on_the_results": {"notes": ["Every transition is moved up by 0.93 eV, which makes the least direct gap 5.52 eV, as in HSE06. The band gap in HSE06 is 5.45 eV, and without phonons nothing is absorbed between the two.", "The transition across r²SCAN's least direct gap, at Γ, is weak: its Kane energy 2|p|²/m is 0.63 eV, as a mean over polarisations. The first transition at that point whose mean Kane energy is 1 eV or more lies 0.80 eV higher.", "Some polarisation reaches 1 per μm at 5.52 eV, and at 5.94 eV all of them do, a spread of 0.42 eV. The first polarisation lies along b and the last nearly perpendicular to the bc plane, 90° apart.", "Up to 13 eV, the mean ε₂, smoothed by 0.1 eV, has a peak of 5.0 at 9.5 eV.", "The onsets share the error of HSE06's gap. In our tests on crystals other than halides to which it gave 4 to 6 eV, HSE06 missed 14 measured band gaps by 0.4 eV on average, nearly always too narrow, and 28 edges of absorption by as much, either way.", "The remaining notes are on the crystal's structure and ground state.", "The crystal lies 96 meV per atom above another structure of this formula, one from the Materials Project in space group P2_12_12_1."]}, "run_times": {"this_property": ["HSE06 single point with band energies (14 atoms, 24 k-points, bands at 5 k-points): 13 s on 16 vCPUs (AMD EPYC).", "r²SCAN single point with independent-particle optics (14 atoms, 72 k-points, 36-point k-mesh for the optics, 130 bands, k·p interpolation between the k-points): 68 s on 4 vCPUs (AMD EPYC).", "r²SCAN single point with independent-particle optics (14 atoms, 72 k-points, 1 k-point for the optics, 64 empty bands): 22 s on 4 vCPUs (AMD EPYC).", "Together these used 9.5 vCPU-minutes."]}}